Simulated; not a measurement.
{"subject": "Segregation of C in place of Si to the Σ3 (111)[1-10] symmetric tilt boundary of NiSi2 (fluorite)", "series": ["Guests in place of Si at the Σ3 (111)[1-10] symmetric tilt boundary of NiSi2 (fluorite), in which the guest changes", "C in place of Si at the grain boundaries of NiSi2 (fluorite), in which the boundary changes"], "method": "Plane-wave PAW r²SCAN, at a cutoff of 480 eV, with no spin–orbit coupling, zero-point energy or entropy. The periodic cell has 210 sites and one guest for every 0.88 nm² of the boundary, 10.1 Å from its images. Its size is fixed, and its second boundary, whose atoms are held, is 16.4 Å away. The learned potential PET-MAD proposed forms at the boundary from 24 starts. r²SCAN relaxed 4 of those forms, mostly the likeliest to be lowest. The perfect crystal, in a cell of 96 sites, was searched likewise. Throughout, the perfect crystal included, the guest replaces one Si atom. It may prefer another sort of site, which isn't compared here. A guest beside a vacancy wasn't tried, and a large one may lie lower there. Relaxations ran to 0.015 eV/Å, looser than the program's default, on 4 k-points with a Gaussian smearing of 0.25 eV. Each energy is a single point on 21 k-points, at a smearing of 0.15 eV, with a search for lower electronic states, extrapolated to no smearing. In those the program solves a few k-points and interpolates to the rest, which isn't its default, and the search's trials take a coarser mesh. The other cells' meshes are about as dense. The other methods are such single points on r²SCAN's lowest structures, scaled to their own volume of NiSi2: PBEsol (390 eV, lengths × 1.0007) and RPBE (390 eV, lengths × 1.0174). Neighbours are an element's atoms up to 1.25 times as far as its nearest. A segregation energy is a form's energy less that of the guest's lowest form in the perfect crystal, so a negative one means that the boundary binds it. Whether the guest would dissolve or precipitate isn't tested.", "known_errors": "In our tests on 6 cases in conducting compounds, twice the area moved the lowest segregation energy by 0.03 eV on average (3% of the mean size, and at most 0.05 eV), and the change in the work of separation by 0.02 eV on average (2% of the mean size, and at most 0.03 eV). Harder searches on other potentials found a form over 0.05 eV lower, in the bulk or at the boundary, in 1 of 20 random cases, and on the faces in 1 of 20. The wider cells were of NiAl, RuAl and TiN, the searches were in those, ZrN and TaN, and neither had a silicide or an antisite. ", "lab_check": "Too few measurements could be compared to pass or fail our segregation energies in conducting compounds. Against the only one, a loosely measured free energy in NiAl, r²SCAN bound the guest too strongly, by 438% of the measured size.", "clean_boundary": {"method": "r²SCAN", "crystal": "fluorite", "sigma": 3, "disorientation_deg": 60.0, "energy_J_m2": 0.639, "excess_volume_A": 0.82, "work_of_separation_J_m2": 1.59, "roomiest_hole_radius_A": 2.51, "roomiest_hole_radius_in_the_bulk_A": 2.33, "repeat_in_coincidence_cells": 1, "found_by": "A search of 7,980 trials on interatomic potentials, ranked by the learned PET-MAD, varied the grains' slide, the boundary's number of atoms and its repeat, at the crystal's composition. r²SCAN relaxed the lowest candidates, and this is the lowest of those that ended soundly, or the simplest that ties with it."}, "in_the_perfect_crystal": [{"form": "off its site, with one Si site left empty 2.1 Å away", "r²SCAN": {"site_without_the_guest": {"neighbours": "4 Ni at a mean 2.33 Å and 6 Si at a mean 2.69 Å", "Voronoi_volume_A3": 14.0}, "guest_off_that_site_A": 2.12, "guest_to_neighbours_A": {"Si": [1.85, 1.86, 1.94, 2.09], "Ni": [1.93]}, "guest_Voronoi_volume_A3": 9.2, "largest_move_of_the_host_A": 1.33, "guest_Bader_charge_e": -2.56}}], "at_the_boundary": [{"form": "in place of Si, 1.2 Å from the plane (the roomiest site)", "such_places_per_nm2": 15.92, "r²SCAN": {"site_without_the_guest": {"neighbours": "3 Ni at a mean 2.37 Å and 4 Si at a mean 2.58 Å", "Voronoi_volume_A3": 17.7}, "guest_to_neighbours_A": {"Si": [1.94], "Ni": [2.18, 2.19, 2.21]}, "guest_Voronoi_volume_A3": 13.6, "largest_move_of_the_host_A": 0.45, "guest_Bader_charge_e": -1.3, "segregation_energy_eV": -0.05}}, {"form": "in place of Si, 1.4 Å from the plane (the tightest site)", "such_places_per_nm2": 15.92, "r²SCAN": {"site_without_the_guest": {"neighbours": "4 Ni at a mean 2.32 Å and 6 Si at a mean 2.70 Å", "Voronoi_volume_A3": 13.9}, "guest_off_that_site_A": 1.38, "guest_to_neighbours_A": {"Si": [1.86, 1.95, 1.97], "Ni": [2.0, 2.01]}, "guest_Voronoi_volume_A3": 11.8, "largest_move_of_the_host_A": 0.67, "guest_Bader_charge_e": -2.19, "segregation_energy_eV": 0.12}}], "lowest_form": {"segregation_energy_eV": {"r²SCAN": -0.05, "PBEsol": -0.35, "RPBE": -0.18}, "agreement": "In PBEsol and RPBE the boundary binds the guest. In r²SCAN the value is within 0.05 eV of zero. They span 0.30 eV, or 86% of the largest."}, "cohesion": {"method": "The cell is parted at the weakest cut that was found for the clean boundary (others may be as weak) by 13 Å of vacuum, with a dipole correction, and relaxed. The change in the work of separation is the guest's energy on the faces less that in its lowest form at the boundary (Rice and Wang's measure), so a positive one strengthens it and a negative one embrittles it. This is ideal brittle parting, with no plasticity, and it matters only as far as the guest gathers there. r²SCAN relaxed 2 of the potential's forms on the faces.", "lab_check": "Too few measurements could be compared to pass or fail our changes to cohesion in conducting compounds. r²SCAN had the right sign for 0 of 2 guests that mechanical tests find to strengthen NiAl's boundaries, or for 2 of 2 with the guest left where the cut finds it. No other compound was checked.", "with_the_guest_in_its_lowest_form_on_or_just_under_either_face": {"form": "0.8 Å beyond the outermost plane of a face that ends in Si, with one Si site left empty on the other face", "r²SCAN": {"site_without_the_guest": {"neighbours": "3 Ni at a mean 2.31 Å and 3 Si at a mean 2.60 Å"}, "guest_to_neighbours_A": {"Si": [1.96, 1.96, 1.96], "Ni": [2.02]}, "largest_move_of_the_host_A": 0.48, "guest_Bader_charge_e": -2.09, "change_in_work_function_eV": 0.22, "segregation_energy_eV": -0.76}, "change_in_work_of_separation_eV_per_guest": {"r²SCAN": -0.71, "PBEsol": -0.49, "RPBE": -0.7}, "at_this_coverage": {"r²SCAN": {"J_m2": -0.13, "percent_of_the_clean_work": -8.1}}, "agreement": "The methods agree on the sign. In r²SCAN, PBEsol and RPBE it lowers the work of separation of the boundary. They span 0.22 eV, or 31% of the largest."}, "with_the_guest_left_where_that_cut_finds_it": "the same form"}, "structure": {"about": "The lowest form at the boundary, relaxed in r²SCAN, in Å, from the guest outwards. The boundary is normal to z.", "cell": [[9.521, -3.298, 0.0], [7.617, 6.597, 0.0], [0.0, 0.0, 32.734]], "atoms": "C 0.00 0.00 0.00; Si 0.00 -0.01 1.94; Ni 1.77 1.02 -0.75; Ni -1.79 1.01 -0.75; Ni -0.01 -2.07 -0.75; Si -0.01 2.20 -1.43; Si 1.91 -1.12 -1.43; Si -1.93 -1.13 -1.44; Si 1.87 1.08 -3.02; Si -1.89 1.07 -3.02; Si -0.01 -2.18 -3.02; Si 1.87 3.30 0.00; Si -1.90 3.30 0.00; Si 3.81 -0.04 0.00; Si -3.82 -0.05 0.00; Si 1.93 -3.30 0.00; Ni 1.87 1.07 3.16; Ni -1.88 1.06 3.16; Si -1.94 -3.31 0.00; Ni -0.01 -2.18 3.16; Si -0.01 2.17 3.78; Si 1.88 -1.11 3.78; Si -1.90 -1.11 3.78; Ni -0.01 2.18 -3.87; Ni 1.89 -1.11 -3.87; Ni -1.91 -1.11 -3.87; Si 1.88 3.29 2.38; Si -1.91 3.29 2.37; Si 3.81 -0.02 2.37; Si -3.82 -0.03 2.38; Si 1.91 -3.31 2.38; Ni -0.03 4.42 -0.89; Si -1.92 -3.31 2.37; Si 3.73 2.12 -1.39; Ni 3.84 -2.22 -0.88; Si -3.74 2.15 -1.39; Ni -3.84 -2.25 -0.89; Si -0.03 -4.33 -1.39; Si -0.01 -0.01 -4.62; Si -0.01 4.39 -3.11; Si 3.80 -2.21 -3.11; Si -3.82 -2.21 -3.11; Ni -0.01 4.39 3.25; Ni 3.81 -2.21 3.25; Ni -3.82 -2.22 3.25; Si 3.78 2.16 3.80; Si -3.79 2.17 3.80; Si -0.01 -4.38 3.80; Ni 3.77 2.17 -3.85; Ni -3.79 2.17 -3.85; Ni -0.01 -4.38 -3.85; Si 1.88 1.08 5.41; Si -1.89 1.08 5.41; Si 0.00 -2.19 5.41; Ni 5.70 1.08 -0.87; Si 1.89 3.28 -4.61; Si 3.81 -0.02 -4.59; Si -1.91 3.30 -4.59; Si 1.89 -3.30 -4.61; Si -3.81 -0.01 -4.61; Si -1.93 -3.32 -4.59; Si -5.72 -1.12 -1.46; Si -0.01 2.18 -6.19; Si 1.89 -1.11 -6.19; Si -1.91 -1.11 -6.19; Si 5.70 1.09 -3.09; Ni -0.01 2.19 6.26; Ni 1.90 -1.11 6.26; Ni -1.91 -1.11 6.26; Ni 5.71 1.08 3.25; Ni -0.01 -0.01 -6.97; Si -5.72 -1.12 3.84; Si -0.01 -0.01 6.98; Si -0.01 4.39 5.48; Ni -5.72 -1.11 -3.91; Si 3.80 -2.21 5.48; Si -3.81 -2.21 5.48; Si 3.79 2.18 -6.17; Si -3.81 2.19 -6.17; Si -0.01 -4.40 -6.17; Ni 3.79 2.18 6.25; Ni -3.80 2.18 6.25; Ni -0.01 -4.39 6.25; Ni 3.81 -0.02 -6.94; Ni -1.91 3.30 -6.94; Ni 1.89 3.28 -6.96; Ni -1.92 -3.31 -6.94; Ni 1.89 -3.30 -6.96; Ni -3.81 -0.01 -6.96; Si -1.90 3.30 6.98; Si 3.81 -0.02 6.98; Si 1.89 3.28 6.99; Si -1.92 -3.31 6.98; Si 1.90 -3.30 6.99; Si -3.81 -0.01 6.99; Si 5.71 1.09 5.47; Si 1.90 1.08 -7.73; Si -1.91 1.10 -7.73; Si -0.02 -2.21 -7.73; Si -5.72 -1.11 -6.21; Ni -5.72 -1.11 6.28; Si -0.01 2.19 8.57; Si 1.90 -1.11 8.57; Si -1.91 -1.11 8.57; Si -0.01 4.39 -7.73; Si 3.80 -2.21 -7.73; Si -3.82 -2.21 -7.73; Si -0.01 -0.01 -9.32; Ni -0.01 -0.01 9.34; Si 3.80 2.19 8.57; Si -3.81 2.19 8.56; Si -0.01 -4.40 8.56; Si 5.70 1.09 -7.72; Si 3.80 -0.01 -9.31; Si -1.91 3.30 -9.31; Si -1.92 -3.31 -9.31; Si 1.90 3.29 -9.32; Si 1.89 -3.30 -9.32; Si -3.82 0.00 -9.32; Ni 3.80 -0.01 9.33; Ni -1.91 3.30 9.33; Ni 1.89 3.29 9.35; Ni -1.92 -3.31 9.33; Ni 1.89 -3.30 9.35; Ni -3.81 -0.01 9.34; Ni 1.90 1.09 -10.04; Ni -1.91 1.10 -10.04; Ni -0.01 -2.21 -10.04; Si 1.90 1.09 10.11; Si -1.91 1.09 10.11; Si -0.01 -2.21 10.11; Si -5.72 -1.11 8.58; Ni -0.01 4.39 -10.04; Ni 3.80 -2.20 -10.04; Ni -3.82 -2.20 -10.04; Si -0.01 4.39 10.11; Si 3.80 -2.21 10.11; Si -3.82 -2.21 10.11; Si -0.01 2.19 -10.85; Si 1.89 -1.11 -10.85; Si -1.92 -1.10 -10.85; Ni 5.70 1.09 -10.03; Si 5.70 1.09 10.11; Si -0.01 -0.01 11.70; Si 3.80 2.19 -10.85; Si -3.82 2.19 -10.85; Si -0.01 -4.40 -10.85; Si 3.80 -0.01 11.69; Si -1.91 3.29 11.69; Si 1.89 3.29 11.70; Si -1.92 -3.31 11.69; Si 1.89 -3.30 11.70; Si -3.82 -0.01 11.70; Si -5.72 -1.11 -10.85; Ni 1.90 1.09 12.42; Ni -1.91 1.10 12.42; Ni -0.01 -2.21 12.42; Si 1.90 1.10 -12.50; Si -0.01 -2.20 -12.50; Si -1.91 1.10 -12.50; Ni -0.01 4.39 12.42; Ni 3.80 -2.21 12.42; Ni -3.82 -2.21 12.42; Si 3.80 -2.20 -12.50; Si -0.01 4.40 -12.50; Si -3.82 -2.20 -12.50; Ni 1.90 -1.10 -13.08; Ni -0.01 2.20 -13.08; Ni -1.91 -1.10 -13.08; Si -0.01 2.19 13.23; Si 1.89 -1.11 13.23; Si -1.92 -1.10 13.23; Ni 5.70 1.09 12.42; Si 5.71 1.10 -12.50; Ni 3.80 2.20 -13.08; Ni -0.01 -4.40 -13.08; Ni -3.82 2.20 -13.08; Si 3.80 2.19 13.23; Si -3.82 2.19 13.23; Si -0.01 -4.40 13.23; Si -0.01 0.00 -13.98; Ni -5.72 -1.10 -13.08; Si -5.72 -1.11 13.23; Si 3.80 0.00 -13.98; Si 1.90 3.30 -13.98; Si 1.90 -3.30 -13.98; Si -1.91 3.30 -13.98; Si -1.91 -3.30 -13.98; Si -3.82 0.00 -13.98; Si 1.90 1.10 14.89; Si -0.01 -2.20 14.89; Si -1.91 1.10 14.89; Si 3.80 -2.20 14.89; Si -0.01 4.40 14.89; Si -3.82 -2.20 14.89; Ni 1.90 -1.10 15.47; Ni -0.01 2.20 15.47; Ni -1.91 -1.10 15.47; Si 5.71 1.10 14.88; Ni 3.80 2.20 15.47; Ni -0.01 -4.40 15.47; Ni -3.82 2.20 15.47; Si -0.01 0.00 16.36; Ni -5.72 -1.10 15.47; Si 3.80 0.00 16.36; Si 1.90 3.30 16.36; Si 1.90 -3.30 16.36; Si -1.91 3.30 16.36; Si -1.91 -3.30 16.36; Si -3.82 0.00 16.36"}, "run_times": ["relaxations with the learned potential PET-MAD, which propose the guest's sites, 3 runs (96 to 210 atoms): 131 to 351 s each on 16 vCPUs (AMD EPYC, Intel Xeon).", "r²SCAN relaxation, 7 runs (96 atoms): 52 to 736 s each on 8 vCPUs (AMD EPYC, Intel Xeon).", "r²SCAN single point, with a search for lower electronic states, in the DFT code, 2 runs (96 atoms): 416 to 453 s each on 8 vCPUs (AMD EPYC, Intel Xeon).", "PBEsol stresses of the perfect crystal, for its lattice, in the DFT code (3 atoms): 6 s on 16 vCPUs (AMD EPYC).", "PBEsol single point, with a search for lower electronic states, in the DFT code, 2 runs (96 atoms): 225 to 324 s each on 8 vCPUs (AMD EPYC, Intel Xeon).", "RPBE stresses of the perfect crystal, for its lattice, in the DFT code (3 atoms): 6 s on 16 vCPUs (AMD EPYC).", "RPBE single point, with a search for lower electronic states, in the DFT code, 2 runs (96 atoms): 258 to 371 s each on 8 vCPUs (AMD EPYC, Intel Xeon).", "r²SCAN relaxation, 2 runs (210 atoms): 12 to 20 s each on one H200.", "r²SCAN relaxation, 6 runs (210 atoms): 217 to 376 s each on 16 vCPUs (AMD EPYC, Intel Xeon).", "r²SCAN single point, with a search for lower electronic states, in the DFT code, in which at least one calculation stopped for want of memory (210 atoms): 977 s on 16 vCPUs (AMD EPYC).", "r²SCAN single point, with a search for lower electronic states, in the DFT code, 2 runs (210 atoms): 56 to 86 s each on one H200.", "r²SCAN single point, with a search for lower electronic states, in the DFT code, 3 runs (210 atoms): 66 to 98 s each on one H100.", "PBEsol single point, with a search for lower electronic states, in the DFT code, 2 runs (210 atoms): 36 to 38 s each on one H100.", "PBEsol single point, with a search for lower electronic states, in the DFT code, 2 runs (210 atoms): 28 to 33 s each on one H200.", "RPBE single point, with a search for lower electronic states, in the DFT code, 2 runs (210 atoms): 38 to 41 s each on one H100.", "RPBE single point, with a search for lower electronic states, in the DFT code, 2 runs (210 atoms): 25 to 31 s each on one H200.", "r²SCAN relaxation, 3 runs (210 atoms): 14 to 22 s each on one H100."]}